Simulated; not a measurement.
{"formula": "Zr2NbIn", "space_group": "P4/mmm", "property": "relaxed structure and formation energy", "method": {"name": "r²SCAN", "program": "dft", "known_error": "On alloys and other crystals with few anions or none in our tests, it missed measured formation enthalpies by 0.05 eV per atom and volumes by 1.5% on average. Its competing phases and elements may have used any of our builds. Put on one zero, their energies agreed within 0.13 meV per atom in nine of ten, but about one magnetic run in fifty ended in another state."}, "notes": ["A learned potential took the relaxation's first steps, and DFT finished it. No distortion of lower symmetry was looked for, except any that an order of spins or orbitals brings, so the crystal may be unstable against one.", "The hull is built from a list of measured and predicted phases of these elements, in the same method. Most of those were relaxed by a learned potential and then loosely by DFT, which in a few left the potential's cell as it was.", "In our tests the cohesive energies of 22 transition metals missed by 0.4 eV per atom on average, and a compound carries its elements' errors in proportion.", "The states at the Fermi level are averaged over about 0.1 eV.", "The formation energy is relative to ω-Zr (lower in r²SCAN than its usual form), bcc Nb and tetragonal In.", "Our list of phases has no other structure of this formula, so none was compared."], "structure": {"cell": {"a": 3.558, "c": 6.74}, "sites": [["Zr", "2g", 0, 0, 0.2329], ["Nb", "1c", 0.5, 0.5, 0], ["In", "1d", 0.5, 0.5, 0.5]], "relaxed_in": "r²SCAN", "before_relaxation": {"source": "a calculated one from the Alexandria database", "space_group": "P4/mmm", "cell": {"a": 3.57, "c": 6.751}, "sites": [["Zr", "2g", 0, 0, 0.2317], ["Nb", "1c", 0.5, 0.5, 0], ["In", "1d", 0.5, 0.5, 0.5]]}}, "values": {"formation_energy_eV_per_atom": -0.219, "energy_above_hull_meV_per_atom": 42, "cohesive_energy_eV_per_atom": 5.27, "band_gap_eV": 0.0, "states_at_fermi_level_per_eV_per_atom": 0.87, "unenhanced_sommerfeld_coefficient_mJ_per_K2_per_mol_of_atoms": 2.06, "density_g_per_cm3": 7.59, "volume_Å3_per_atom": 21.33, "magnetic_order": "none", "dimensions_of_bonding": 3, "is_polar": false, "nearest_neighbours_Å": {"Zr–Nb": 2.97, "Zr–In": 3.09}, "neighbours": {"Zr": "4 Nb at 2.97 Å, 4 In at 3.09 Å and 6 Zr (1 at 3.14, 4 at 3.56 and 1 at 3.60 Å)", "Nb": "8 Zr at 2.97 Å, 2 In at 3.37 Å and 4 Nb at 3.56 Å", "In": "8 Zr at 3.09 Å, 2 Nb at 3.37 Å and 4 In at 3.56 Å"}, "lowest_mixture_of_other_formulas": [{"formula": "Zr5In3", "space_group": "I4/mcm", "share_of_atoms": 0.5, "formation_energy_eV_per_atom": -0.375, "structure_is_by_analogy": true}, {"formula": "Zr3In", "space_group": "Pm-3m", "share_of_atoms": 0.25, "formation_energy_eV_per_atom": -0.298, "structure_is_from": "the Materials Project"}, {"formula": "Nb", "share_of_atoms": 0.25}], "energy_above_that_mixture_meV_per_atom": 42}, "notes_on_the_results": {"notes": ["No lower state came from starting with parallel or opposed spins."]}, "run_times": {"relaxation_and_ground_state": ["The learned potential PET-MAD, first guess at the structure, which DFT may not use (4 atoms): 13 s on 4 vCPUs (AMD EPYC).", "r²SCAN single point, 12 runs: from 5 s (4 atoms, 400 k-points, light settings) to 18 s (8 atoms, 250 k-points, spin-polarised, light settings) on 4 vCPUs (AMD EPYC), summing to 1.8 min.", "r²SCAN relaxation (4 atoms, 432 k-points, 5 steps): 12 s on 4 vCPUs (AMD EPYC).", "r²SCAN relaxation (4 atoms, 2,366 k-points, 5 steps): 11 s on 16 vCPUs (AMD EPYC).", "r²SCAN single point with band energies (4 atoms, 512 k-points, bands at 233 k-points): 11 s on 4 vCPUs (AMD EPYC).", "Together these used 12 vCPU-minutes."]}}